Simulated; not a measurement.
{"material": "amorphous Hf₀.₆Al₀.₄O₁.₈ on GaN", "family": "amorphous insulators on GaN and silicon carbide", "design": {"channel": "GaN", "host": "Hf", "guest": "Al", "share": 0.4, "nitrogen": 0}, "what": "one periodic stack of amorphous Hf₀.₆Al₀.₄O₁.₈ and GaN(0001), with two interfaces", "formula": "Al16Ga120Hf24H18N120O81", "method": "Quenched from the melt with the learned potential PET-MAD, and partly relaxed in r²SCAN with the channel's inner planes held. The barriers use this stack's line-up, HSE06 edges for the channel, and dielectric-dependent PBE0 edges for the vibrating glass. The channel is two mirrored halves, whose backs are capped with hydrogen and face each other across a gap.", "check_against_measurements": {"summary": "Barriers for holes were compared with 18 photoemission values from three groups, mostly of simple oxides on GaN. A change of insulator within one group's values was 0.63 eV off, against 1.03 eV for predicting no change, but among the metal oxides alone it was hardly better than predicting no change. Barriers for electrons failed the same check (1.6 eV off, no better than no change), and oxynitrides, the interface's own dipole and the other properties are unchecked.", "properties": {"barrier for holes": {"bar": "missed, with an error in a change of 0.63 eV, where 0.5 was allowed and predicting no change gives 1.03", "least_change_taken_as_resolved": "0.65 eV"}}, "failed": {"barrier for electrons": "an error in a change of 1.63 eV, against a bar of 0.50 and 1.60 for predicting no change"}}, "known_limit": "Against 12 measured cases on GaN and SiC, ten of this method's conduction edges were within about 0.8 eV, as often high as low. MgO's was about 3 eV too low, and that of an oxide of Al and Ti 1.5 eV too high. So a change in the barrier for electrons between insulators was no better than predicting none.", "caveats": ["By our own rule, a cell is partly crystallised if its cations' strongest Bragg peak is over half a perfect crystal's. Glassy ones have 0.15 to 0.4 of it, and some lie between.", "The hybrid's gaps of these glasses can miss those of real films by about 2 eV either way. Silica's is 9.9 eV against a measured 8.9 (Afanas'ev and Stesmans, 2000), and MgO's barriers on GaN are 2.3 eV for holes and 0.1 for electrons, against a measured 1.2 and 2.8 (Supardan and colleagues, 2019)."], "against_photoemission": "This very pair wasn't compared. In the check's HfO₂ on GaN, the barrier for holes is 0.31 eV above the median of 2 series of measurements (whose values span 1.3 eV). This design may miss by another amount.", "quench_ps": 13.8, "partly_crystallised": false, "strongest_bragg_peak_of_the_cations": 0.206, "barriers_ev": {"electrons": 2.889, "holes": 0.539}, "r2scan_gap_at_one_k_point_ev": 2.031, "largest_force_left_ev_angstrom": 0.064, "structure_from_learned_potential": {"lattice_angstrom": [[9.567, 5.524, 0.0], [-9.567, 5.524, 0.0], [0.0, 0.0, 46.087]], "sites_fractional": [["Ga", 0.0039, 0.5054, 0.6107], ["Ga", 0.166, 0.8427, 0.6063], ["Ga", 0.9986, 0.0046, 0.6083], ["Ga", 0.1702, 0.3369, 0.6129], ["Ga", 0.3298, 0.6723, 0.6098], ["Ga", 0.3381, 0.1725, 0.6101], ["Ga", 0.5018, 0.5049, 0.6016], ["Ga", 0.6651, 0.8379, 0.609], ["Ga", 0.5009, 0.0057, 0.6079], ["Ga", 0.6722, 0.3381, 0.6063], ["Ga", 0.8421, 0.6753, 0.6121], ["Ga", 0.8319, 0.1682, 0.6046], ["N", 0.164, 0.6716, 0.5947], ["N", 0.3359, 0.0088, 0.5939], ["N", 0.1708, 0.1728, 0.5967], ["N", 0.3332, 0.5049, 0.596], ["N", 0.4974, 0.8355, 0.5951], ["N", 0.503, 0.3382, 0.5944], ["N", 0.6714, 0.6714, 0.5963], ["N", 0.8321, 0.0006, 0.5934], ["N", 0.6649, 0.1685, 0.5926], ["N", 0.8389, 0.5084, 0.5957], ["N", 0.9986, 0.8395, 0.5938], ["N", 0.0064, 0.3382, 0.5958], ["Ga", 0.1657, 0.6668, 0.5525], ["Ga", 0.3339, 0.0014, 0.5521], ["Ga", 0.1673, 0.1677, 0.5534], ["Ga", 0.3308, 0.5003, 0.5523], ["Ga", 0.4995, 0.8335, 0.5527], ["Ga", 0.5, 0.3319, 0.5515], ["Ga", 0.6701, 0.6694, 0.5524], ["Ga", 0.8335, 0.9997, 0.5517], ["Ga", 0.6659, 0.1661, 0.5512], ["Ga", 0.8355, 0.5023, 0.553], ["Ga", 0.9994, 0.8339, 0.5522], ["Ga", 0.002, 0.335, 0.553], ["N", 0.0, 0.5, 0.5386], ["N", 0.1667, 0.8333, 0.5386], ["N", 0.0, 0.0, 0.5386], ["N", 0.1667, 0.3333, 0.5386], ["N", 0.3333, 0.6667, 0.5386], ["N", 0.3333, 0.1667, 0.5386], ["N", 0.5, 0.5, 0.5386], ["N", 0.6667, 0.8333, 0.5386], ["N", 0.5, 0.0, 0.5386], ["N", 0.6667, 0.3333, 0.5386], ["N", 0.8333, 0.6667, 0.5386], ["N", 0.8333, 0.1667, 0.5386], ["Ga", 0.0, 0.5, 0.4961], ["Ga", 0.1667, 0.8333, 0.4961], ["Ga", 0.0, 0.0, 0.4961], ["Ga", 0.1667, 0.3333, 0.4961], ["Ga", 0.3333, 0.6667, 0.4961], ["Ga", 0.3333, 0.1667, 0.4961], ["Ga", 0.5, 0.5, 0.4961], ["Ga", 0.6667, 0.8333, 0.4961], ["Ga", 0.5, 0.0, 0.4961], ["Ga", 0.6667, 0.3333, 0.4961], ["Ga", 0.8333, 0.6667, 0.4961], ["Ga", 0.8333, 0.1667, 0.4961], ["N", 0.1667, 0.6667, 0.4822], ["N", 0.3333, 1.0, 0.4822], ["N", 0.1667, 0.1667, 0.4822], ["N", 0.3333, 0.5, 0.4822], ["N", 0.5, 0.8333, 0.4822], ["N", 0.5, 0.3333, 0.4822], ["N", 0.6667, 0.6667, 0.4822], ["N", 0.8333, 1.0, 0.4822], ["N", 0.6667, 0.1667, 0.4822], ["N", 0.8333, 0.5, 0.4822], ["N", 0.0, 0.8333, 0.4822], ["N", 1.0, 0.3333, 0.4822], ["Ga", 0.1667, 0.6667, 0.4397], ["Ga", 0.3333, 1.0, 0.4397], ["Ga", 0.1667, 0.1667, 0.4397], ["Ga", 0.3333, 0.5, 0.4397], ["Ga", 0.5, 0.8333, 0.4397], ["Ga", 0.5, 0.3333, 0.4397], ["Ga", 0.6667, 0.6667, 0.4397], ["Ga", 0.8333, 1.0, 0.4397], ["Ga", 0.6667, 0.1667, 0.4397], ["Ga", 0.8333, 0.5, 0.4397], ["Ga", 0.0, 0.8333, 0.4397], ["Ga", 1.0, 0.3333, 0.4397], ["N", 0.0, 0.5, 0.4258], ["N", 0.1667, 0.8333, 0.4258], ["N", 0.0, 0.0, 0.4258], ["N", 0.1667, 0.3333, 0.4258], ["N", 0.3333, 0.6667, 0.4258], ["N", 0.3333, 0.1667, 0.4258], ["N", 0.5, 0.5, 0.4258], ["N", 0.6667, 0.8333, 0.4258], ["N", 0.5, 0.0, 0.4258], ["N", 0.6667, 0.3333, 0.4258], ["N", 0.8333, 0.6667, 0.4258], ["N", 0.8333, 0.1667, 0.4258], ["Ga", 0.0, 0.5, 0.3834], ["Ga", 0.1667, 0.8333, 0.3834], ["Ga", 0.0, 0.0, 0.3834], ["Ga", 0.1667, 0.3333, 0.3834], ["Ga", 0.3333, 0.6667, 0.3834], ["Ga", 0.3333, 0.1667, 0.3834], ["Ga", 0.5, 0.5, 0.3834], ["Ga", 0.6667, 0.8333, 0.3834], ["Ga", 0.5, 0.0, 0.3834], ["Ga", 0.6667, 0.3333, 0.3834], ["Ga", 0.8333, 0.6667, 0.3834], ["Ga", 0.8333, 0.1667, 0.3834], ["N", 0.1667, 0.6667, 0.3695], ["N", 0.3333, 1.0, 0.3695], ["N", 0.1667, 0.1667, 0.3695], ["N", 0.3333, 0.5, 0.3695], ["N", 0.5, 0.8333, 0.3695], ["N", 0.5, 0.3333, 0.3695], ["N", 0.6667, 0.6667, 0.3695], ["N", 0.8333, 1.0, 0.3695], ["N", 0.6667, 0.1667, 0.3695], ["N", 0.8333, 0.5, 0.3695], ["N", 0.0, 0.8333, 0.3695], ["N", 1.0, 0.3333, 0.3695], ["H", 0.3333, 1.0, 0.3474], ["H", 0.1667, 0.1667, 0.3474], ["H", 0.3333, 0.5, 0.3474], ["H", 0.5, 0.8333, 0.3474], ["H", 0.6667, 0.6667, 0.3474], ["H", 0.6667, 0.1667, 0.3474], ["H", 0.8333, 0.5, 0.3474], ["H", 0.0, 0.8333, 0.3474], ["H", 1.0, 0.3333, 0.3474], ["Ga", 0.9816, 0.4841, 0.9999], ["Ga", 0.1644, 0.8237, 0.0001], ["Ga", 0.0003, 0.9994, 0.9957], ["Ga", 0.1721, 0.3348, 0.9977], ["Ga", 0.3283, 0.6602, 0.0006], ["Ga", 0.3353, 0.164, 0.0011], ["Ga", 0.5012, 0.4963, 0.0009], ["Ga", 0.6644, 0.8297, 0.0022], ["Ga", 0.4997, 0.9975, 0.0035], ["Ga", 0.688, 0.3378, 0.0002], ["Ga", 0.8325, 0.6667, 0.0029], ["Ga", 0.832, 0.1601, 0.9999], ["N", 0.1562, 0.6529, 0.0129], ["N", 0.3297, 0.9955, 0.0145], ["N", 0.1669, 0.1645, 0.0121], ["N", 0.3347, 0.4973, 0.0145], ["N", 0.4958, 0.8283, 0.015], ["N", 0.509, 0.3301, 0.0119], ["N", 0.6631, 0.6635, 0.0152], ["N", 0.8352, 0.9955, 0.0136], ["N", 0.6685, 0.1652, 0.0148], ["N", 0.834, 0.5047, 0.0171], ["N", 0.004, 0.8365, 0.0129], ["N", 0.0017, 0.3277, 0.0125], ["Ga", 0.1648, 0.6645, 0.056], ["Ga", 0.3323, 0.9994, 0.0567], ["Ga", 0.1655, 0.166, 0.0553], ["Ga", 0.3331, 0.4993, 0.0564], ["Ga", 0.4994, 0.8321, 0.0571], ["Ga", 0.5019, 0.3332, 0.0559], ["Ga", 0.6659, 0.6661, 0.0571], ["Ga", 0.8346, 0.9998, 0.056], ["Ga", 0.6676, 0.1672, 0.0569], ["Ga", 0.8337, 0.5006, 0.058], ["Ga", 0.0013, 0.8353, 0.0557], ["Ga", 0.001, 0.3328, 0.0556], ["N", 0.0, 0.5, 0.0702], ["N", 0.1667, 0.8333, 0.0702], ["N", 0.0, 0.0, 0.0702], ["N", 0.1667, 0.3333, 0.0702], ["N", 0.3333, 0.6667, 0.0702], ["N", 0.3333, 0.1667, 0.0702], ["N", 0.5, 0.5, 0.0702], ["N", 0.6667, 0.8333, 0.0702], ["N", 0.5, 0.0, 0.0702], ["N", 0.6667, 0.3333, 0.0702], ["N", 0.8333, 0.6667, 0.0702], ["N", 0.8333, 0.1667, 0.0702], ["Ga", 0.0, 0.5, 0.1127], ["Ga", 0.1667, 0.8333, 0.1127], ["Ga", 0.0, 0.0, 0.1127], ["Ga", 0.1667, 0.3333, 0.1127], ["Ga", 0.3333, 0.6667, 0.1127], ["Ga", 0.3333, 0.1667, 0.1127], ["Ga", 0.5, 0.5, 0.1127], ["Ga", 0.6667, 0.8333, 0.1127], ["Ga", 0.5, 0.0, 0.1127], ["Ga", 0.6667, 0.3333, 0.1127], ["Ga", 0.8333, 0.6667, 0.1127], ["Ga", 0.8333, 0.1667, 0.1127], ["N", 0.1667, 0.6667, 0.1266], ["N", 0.3333, 1.0, 0.1266], ["N", 0.1667, 0.1667, 0.1266], ["N", 0.3333, 0.5, 0.1266], ["N", 0.5, 0.8333, 0.1266], ["N", 0.5, 0.3333, 0.1266], ["N", 0.6667, 0.6667, 0.1266], ["N", 0.8333, 1.0, 0.1266], ["N", 0.6667, 0.1667, 0.1266], ["N", 0.8333, 0.5, 0.1266], ["N", 0.0, 0.8333, 0.1266], ["N", 1.0, 0.3333, 0.1266], ["Ga", 0.1667, 0.6667, 0.1691], ["Ga", 0.3333, 1.0, 0.1691], ["Ga", 0.1667, 0.1667, 0.1691], ["Ga", 0.3333, 0.5, 0.1691], ["Ga", 0.5, 0.8333, 0.1691], ["Ga", 0.5, 0.3333, 0.1691], ["Ga", 0.6667, 0.6667, 0.1691], ["Ga", 0.8333, 1.0, 0.1691], ["Ga", 0.6667, 0.1667, 0.1691], ["Ga", 0.8333, 0.5, 0.1691], ["Ga", 0.0, 0.8333, 0.1691], ["Ga", 1.0, 0.3333, 0.1691], ["N", 0.0, 0.5, 0.183], ["N", 0.1667, 0.8333, 0.183], ["N", 0.0, 0.0, 0.183], ["N", 0.1667, 0.3333, 0.183], ["N", 0.3333, 0.6667, 0.183], ["N", 0.3333, 0.1667, 0.183], ["N", 0.5, 0.5, 0.183], ["N", 0.6667, 0.8333, 0.183], ["N", 0.5, 0.0, 0.183], ["N", 0.6667, 0.3333, 0.183], ["N", 0.8333, 0.6667, 0.183], ["N", 0.8333, 0.1667, 0.183], ["Ga", 0.0, 0.5, 0.2254], ["Ga", 0.1667, 0.8333, 0.2254], ["Ga", 0.0, 0.0, 0.2254], ["Ga", 0.1667, 0.3333, 0.2254], ["Ga", 0.3333, 0.6667, 0.2254], ["Ga", 0.3333, 0.1667, 0.2254], ["Ga", 0.5, 0.5, 0.2254], ["Ga", 0.6667, 0.8333, 0.2254], ["Ga", 0.5, 0.0, 0.2254], ["Ga", 0.6667, 0.3333, 0.2254], ["Ga", 0.8333, 0.6667, 0.2254], ["Ga", 0.8333, 0.1667, 0.2254], ["N", 0.1667, 0.6667, 0.2393], ["N", 0.3333, 1.0, 0.2393], ["N", 0.1667, 0.1667, 0.2393], ["N", 0.3333, 0.5, 0.2393], ["N", 0.5, 0.8333, 0.2393], ["N", 0.5, 0.3333, 0.2393], ["N", 0.6667, 0.6667, 0.2393], ["N", 0.8333, 1.0, 0.2393], ["N", 0.6667, 0.1667, 0.2393], ["N", 0.8333, 0.5, 0.2393], ["N", 0.0, 0.8333, 0.2393], ["N", 1.0, 0.3333, 0.2393], ["H", 0.3333, 1.0, 0.2614], ["H", 0.1667, 0.1667, 0.2614], ["H", 0.3333, 0.5, 0.2614], ["H", 0.5, 0.8333, 0.2614], ["H", 0.6667, 0.6667, 0.2614], ["H", 0.6667, 0.1667, 0.2614], ["H", 0.8333, 0.5, 0.2614], ["H", 0.0, 0.8333, 0.2614], ["H", 1.0, 0.3333, 0.2614], ["Hf", 0.8553, 0.2814, 0.7277], ["Hf", 0.2634, 0.801, 0.7359], ["Al", 0.9742, 0.1049, 0.9113], ["O", 0.2066, 0.8292, 0.9608], ["O", 0.1639, 0.7441, 0.8706], ["Al", 0.0818, 0.8567, 0.7809], ["Hf", 0.0592, 0.5172, 0.7691], ["O", 0.9558, 0.2607, 0.9178], ["Al", 0.5704, 0.0243, 0.7257], ["O", 0.8155, 0.4119, 0.9066], ["O", 0.097, 0.0136, 0.7979], ["O", 0.8942, 0.7378, 0.7806], ["O", 0.5061, 0.5944, 0.7529], ["O", 0.166, 0.0853, 0.697], ["Hf", 0.5371, 0.5149, 0.8757], ["O", 0.2034, 0.3417, 0.9586], ["O", 0.2926, 0.6266, 0.7591], ["O", 0.7044, 0.8248, 0.7524], ["O", 0.4734, 0.8814, 0.7485], ["O", 0.2723, 0.69, 0.7011], ["O", 0.4864, 0.9943, 0.9635], ["Hf", 0.3391, 0.3104, 0.9344], ["O", 0.1289, 0.4119, 0.8663], ["O", 0.4766, 0.3921, 0.843], ["O", 0.6654, 0.8536, 0.6482], ["O", 0.6502, 0.8183, 0.9616], ["O", 0.3826, 0.2178, 0.6501], ["O", 0.7945, 0.1281, 0.9612], ["O", 0.5259, 0.6869, 0.8639], ["O", 0.8819, 0.7118, 0.6506], ["O", 0.3547, 0.4522, 0.7998], ["Hf", 0.8072, 0.005, 0.6698], ["Hf", 0.1504, 0.4812, 0.6847], ["O", 0.9974, 0.4741, 0.6508], ["Hf", 0.5331, 0.1883, 0.6737], ["O", 0.4649, 0.2798, 0.7049], ["Hf", 0.7076, 0.6326, 0.7603], ["Hf", 0.0141, 0.8693, 0.6745], ["O", 0.1151, 0.3657, 0.7786], ["Al", 0.6287, 0.2816, 0.8984], ["O", 0.2785, 0.424, 0.7074], ["Hf", 0.4929, 0.6519, 0.9382], ["O", 0.3695, 0.4903, 0.9089], ["O", 0.1028, 0.714, 0.7629], ["O", 0.0841, 0.7878, 0.8179], ["Al", 0.4919, 0.4152, 0.8052], ["O", 0.143, 0.8228, 0.6993], ["Al", 0.8286, 0.2956, 0.9356], ["O", 0.7059, 0.4951, 0.7346], ["O", 0.8193, 0.6606, 0.9641], ["O", 0.6683, 0.559, 0.8023], ["Al", 0.5128, 0.755, 0.7636], ["O", 0.4742, 0.0099, 0.6477], ["O", 0.32, 0.9251, 0.9142], ["Al", 0.5721, 0.3199, 0.7405], ["Al", 0.8457, 0.3152, 0.6627], ["Al", 0.7341, 0.9194, 0.8138], ["O", 0.9102, 0.1477, 0.7432], ["Al", 0.8377, 0.9646, 0.7325], ["O", 0.3289, 0.6566, 0.9605], ["Hf", 0.8425, 0.7978, 0.9366], ["O", 0.0503, 0.4713, 0.7237], ["O", 0.2159, 0.227, 0.7501], ["O", 0.2307, 0.962, 0.7526], ["O", 0.3816, 0.8795, 0.8375], ["O", 0.9633, 0.2856, 0.6873], ["Al", 0.1668, 0.0609, 0.7355], ["Hf", 0.1509, 0.4153, 0.9065], ["Hf", 0.1868, 0.4364, 0.8236], ["O", 0.4334, 0.9936, 0.7009], ["O", 0.6542, 0.1708, 0.9233], ["Hf", 0.3512, 0.9787, 0.8706], ["O", 0.7336, 0.6454, 0.8626], ["Hf", 0.309, 0.4378, 0.7557], ["O", 0.9806, 0.9864, 0.9545], ["O", 0.9543, 0.0161, 0.8769], ["O", 0.1647, 0.2213, 0.9093], ["Hf", 0.2924, 0.2753, 0.6836], ["O", 0.9818, 0.0092, 0.6483], ["O", 0.5185, 0.3569, 0.9069], ["O", 0.7853, 0.961, 0.9138], ["O", 0.485, 0.4868, 0.9606], ["O", 0.6861, 0.3208, 0.6452], ["O", 0.8408, 0.3854, 0.9694], ["O", 0.2919, 0.6723, 0.6485], ["O", 0.85, 0.0663, 0.7972], ["Hf", 0.0734, 0.0409, 0.8405], ["O", 0.0819, 0.5411, 0.8128], ["Hf", 0.0325, 0.1456, 0.7791], ["O", 0.485, 0.3418, 0.7705], ["Al", 0.19, 0.7139, 0.8334], ["O", 0.8652, 0.3821, 0.7641], ["O", 0.8711, 0.9032, 0.6981], ["Hf", 0.8564, 0.6719, 0.8248], ["O", 0.6633, 0.9291, 0.8481], ["O", 0.3383, 0.1499, 0.9585], ["O", 0.6573, 0.6899, 0.9118], ["O", 0.4656, 0.8067, 0.9194], ["O", 0.8496, 0.8595, 0.8316], ["Al", 0.339, 0.9968, 0.9486], ["Hf", 0.6366, 0.9884, 0.9363], ["O", 0.9939, 0.9777, 0.7485], ["Hf", 0.7426, 0.8361, 0.8733], ["O", 0.1354, 0.5892, 0.9178], ["Al", 0.4785, 0.7826, 0.8375], ["O", 0.1735, 0.88, 0.6456], ["O", 0.624, 0.1883, 0.741], ["O", 0.9436, 0.7569, 0.9069], ["O", 0.2348, 0.0543, 0.859], ["O", 0.5301, 0.1507, 0.8736], ["O", 0.2091, 0.3564, 0.6531], ["O", 0.7261, 0.2687, 0.6925], ["O", 0.562, 0.7966, 0.8014], ["O", 0.1085, 0.2208, 0.8247], ["Al", 0.279, 0.7496, 0.933], ["O", 0.9032, 0.5607, 0.8513], ["Hf", 0.3022, 0.8387, 0.6702], ["Hf", 0.9797, 0.613, 0.8902], ["O", 0.3093, 0.638, 0.8335], ["O", 0.809, 0.158, 0.644], ["O", 0.7111, 0.0149, 0.7084]]}, "structure_after_r2scan": {"lattice_angstrom": [[9.567, 5.524, 0.0], [-9.567, 5.524, 0.0], [0.0, 0.0, 46.087]], "sites_fractional": [["Ga", 0.0036, 0.5023, 0.6112], ["Ga", 0.1661, 0.8411, 0.6065], ["Ga", 0.9997, 0.0042, 0.6092], ["Ga", 0.1705, 0.3353, 0.613], ["Ga", 0.332, 0.6729, 0.609], ["Ga", 0.3379, 0.1706, 0.6103], ["Ga", 0.5022, 0.5047, 0.6022], ["Ga", 0.668, 0.8403, 0.6103], ["Ga", 0.5015, 0.0046, 0.6083], ["Ga", 0.6712, 0.3363, 0.6067], ["Ga", 0.8416, 0.6737, 0.612], ["Ga", 0.8311, 0.1663, 0.6045], ["N", 0.1631, 0.6696, 0.5948], ["N", 0.3358, 0.0072, 0.594], ["N", 0.1715, 0.1718, 0.5967], ["N", 0.3331, 0.5035, 0.5959], ["N", 0.5007, 0.8364, 0.595], ["N", 0.5026, 0.3374, 0.5946], ["N", 0.6714, 0.6718, 0.5966], ["N", 0.8345, 0.0006, 0.5935], ["N", 0.6643, 0.168, 0.5924], ["N", 0.8389, 0.5063, 0.5959], ["N", 0.9991, 0.8391, 0.5942], ["N", 0.0065, 0.3367, 0.5958], ["Ga", 0.1652, 0.6665, 0.5527], ["Ga", 0.334, 0.0013, 0.5523], ["Ga", 0.1672, 0.1674, 0.5537], ["Ga", 0.3309, 0.5, 0.5525], ["Ga", 0.5004, 0.8341, 0.5529], ["Ga", 0.4999, 0.3319, 0.5518], ["Ga", 0.6701, 0.6697, 0.5528], ["Ga", 0.8338, 0.9995, 0.5521], ["Ga", 0.6656, 0.166, 0.5513], ["Ga", 0.8355, 0.5021, 0.5534], ["Ga", 0.9995, 0.8342, 0.5525], ["Ga", 0.0021, 0.3349, 0.5532], ["N", 0.0, 0.5, 0.5386], ["N", 0.1667, 0.8333, 0.5386], ["N", 0.0, 0.0, 0.5386], ["N", 0.1667, 0.3333, 0.5386], ["N", 0.3333, 0.6667, 0.5386], ["N", 0.3333, 0.1667, 0.5386], ["N", 0.5, 0.5, 0.5386], ["N", 0.6667, 0.8333, 0.5386], ["N", 0.5, 0.0, 0.5386], ["N", 0.6667, 0.3333, 0.5386], ["N", 0.8333, 0.6667, 0.5386], ["N", 0.8333, 0.1667, 0.5386], ["Ga", 0.0, 0.5, 0.4961], ["Ga", 0.1667, 0.8333, 0.4961], ["Ga", 0.0, 0.0, 0.4961], ["Ga", 0.1667, 0.3333, 0.4961], ["Ga", 0.3333, 0.6667, 0.4961], ["Ga", 0.3333, 0.1667, 0.4961], ["Ga", 0.5, 0.5, 0.4961], ["Ga", 0.6667, 0.8333, 0.4961], ["Ga", 0.5, 0.0, 0.4961], ["Ga", 0.6667, 0.3333, 0.4961], ["Ga", 0.8333, 0.6667, 0.4961], ["Ga", 0.8333, 0.1667, 0.4961], ["N", 0.1667, 0.6667, 0.4822], ["N", 0.3333, 1.0, 0.4822], ["N", 0.1667, 0.1667, 0.4822], ["N", 0.3333, 0.5, 0.4822], ["N", 0.5, 0.8333, 0.4822], ["N", 0.5, 0.3333, 0.4822], ["N", 0.6667, 0.6667, 0.4822], ["N", 0.8333, 1.0, 0.4822], ["N", 0.6667, 0.1667, 0.4822], ["N", 0.8333, 0.5, 0.4822], ["N", 0.0, 0.8333, 0.4822], ["N", 1.0, 0.3333, 0.4822], ["Ga", 0.1667, 0.6667, 0.4397], ["Ga", 0.3333, 1.0, 0.4397], ["Ga", 0.1667, 0.1667, 0.4397], ["Ga", 0.3333, 0.5, 0.4397], ["Ga", 0.5, 0.8333, 0.4397], ["Ga", 0.5, 0.3333, 0.4397], ["Ga", 0.6667, 0.6667, 0.4397], ["Ga", 0.8333, 1.0, 0.4397], ["Ga", 0.6667, 0.1667, 0.4397], ["Ga", 0.8333, 0.5, 0.4397], ["Ga", 0.0, 0.8333, 0.4397], ["Ga", 1.0, 0.3333, 0.4397], ["N", 0.0, 0.5, 0.4258], ["N", 0.1667, 0.8333, 0.4258], ["N", 0.0, 0.0, 0.4258], ["N", 0.1667, 0.3333, 0.4258], ["N", 0.3333, 0.6667, 0.4258], ["N", 0.3333, 0.1667, 0.4258], ["N", 0.5, 0.5, 0.4258], ["N", 0.6667, 0.8333, 0.4258], ["N", 0.5, 0.0, 0.4258], ["N", 0.6667, 0.3333, 0.4258], ["N", 0.8333, 0.6667, 0.4258], ["N", 0.8333, 0.1667, 0.4258], ["Ga", 0.0, 0.5, 0.3834], ["Ga", 0.1667, 0.8333, 0.3834], ["Ga", 0.0, 0.0, 0.3834], ["Ga", 0.1667, 0.3333, 0.3834], ["Ga", 0.3333, 0.6667, 0.3834], ["Ga", 0.3333, 0.1667, 0.3834], ["Ga", 0.5, 0.5, 0.3834], ["Ga", 0.6667, 0.8333, 0.3834], ["Ga", 0.5, 0.0, 0.3834], ["Ga", 0.6667, 0.3333, 0.3834], ["Ga", 0.8333, 0.6667, 0.3834], ["Ga", 0.8333, 0.1667, 0.3834], ["N", 0.1667, 0.6667, 0.3695], ["N", 0.3333, 1.0, 0.3695], ["N", 0.1667, 0.1667, 0.3695], ["N", 0.3333, 0.5, 0.3695], ["N", 0.5, 0.8333, 0.3695], ["N", 0.5, 0.3333, 0.3695], ["N", 0.6667, 0.6667, 0.3695], ["N", 0.8333, 1.0, 0.3695], ["N", 0.6667, 0.1667, 0.3695], ["N", 0.8333, 0.5, 0.3695], ["N", 0.0, 0.8333, 0.3695], ["N", 1.0, 0.3333, 0.3695], ["H", 0.3333, 1.0, 0.3474], ["H", 0.1667, 0.1667, 0.3474], ["H", 0.3333, 0.5, 0.3474], ["H", 0.5, 0.8333, 0.3474], ["H", 0.6667, 0.6667, 0.3474], ["H", 0.6667, 0.1667, 0.3474], ["H", 0.8333, 0.5, 0.3474], ["H", 0.0, 0.8333, 0.3474], ["H", 1.0, 0.3333, 0.3474], ["Ga", 0.9806, 0.4832, 0.9996], ["Ga", 0.1628, 0.8223, 0.0001], ["Ga", 0.9981, 0.9991, 0.9947], ["Ga", 0.1715, 0.3341, 0.9976], ["Ga", 0.3272, 0.6597, 0.0007], ["Ga", 0.3337, 0.1619, 0.0007], ["Ga", 0.4999, 0.4951, 0.0008], ["Ga", 0.6622, 0.8285, 0.0021], ["Ga", 0.4978, 0.9967, 0.0034], ["Ga", 0.6868, 0.337, 0.9998], ["Ga", 0.8306, 0.666, 0.0028], ["Ga", 0.83, 0.1592, 0.9997], ["N", 0.1551, 0.6521, 0.0131], ["N", 0.328, 0.9942, 0.0147], ["N", 0.1652, 0.1625, 0.0119], ["N", 0.3338, 0.4967, 0.0145], ["N", 0.4946, 0.828, 0.0151], ["N", 0.5071, 0.3284, 0.0119], ["N", 0.6617, 0.6626, 0.0153], ["N", 0.8344, 0.9944, 0.0133], ["N", 0.6668, 0.1645, 0.0148], ["N", 0.8332, 0.504, 0.0169], ["N", 0.0024, 0.8368, 0.0124], ["N", 0.0004, 0.3266, 0.0126], ["Ga", 0.1646, 0.6642, 0.0559], ["Ga", 0.3322, 0.9993, 0.0567], ["Ga", 0.1651, 0.1656, 0.0551], ["Ga", 0.333, 0.4993, 0.0563], ["Ga", 0.4992, 0.8321, 0.0569], ["Ga", 0.5018, 0.3329, 0.0556], ["Ga", 0.6656, 0.6659, 0.057], ["Ga", 0.8347, 0.9996, 0.0557], ["Ga", 0.6672, 0.1671, 0.0567], ["Ga", 0.8336, 0.5006, 0.0578], ["Ga", 0.0011, 0.8356, 0.0554], ["Ga", 0.0009, 0.3327, 0.0555], ["N", 0.0, 0.5, 0.0702], ["N", 0.1667, 0.8333, 0.0702], ["N", 0.0, 0.0, 0.0702], ["N", 0.1667, 0.3333, 0.0702], ["N", 0.3333, 0.6667, 0.0702], ["N", 0.3333, 0.1667, 0.0702], ["N", 0.5, 0.5, 0.0702], ["N", 0.6667, 0.8333, 0.0702], ["N", 0.5, 0.0, 0.0702], ["N", 0.6667, 0.3333, 0.0702], ["N", 0.8333, 0.6667, 0.0702], ["N", 0.8333, 0.1667, 0.0702], ["Ga", 0.0, 0.5, 0.1127], ["Ga", 0.1667, 0.8333, 0.1127], ["Ga", 0.0, 0.0, 0.1127], ["Ga", 0.1667, 0.3333, 0.1127], ["Ga", 0.3333, 0.6667, 0.1127], ["Ga", 0.3333, 0.1667, 0.1127], ["Ga", 0.5, 0.5, 0.1127], ["Ga", 0.6667, 0.8333, 0.1127], ["Ga", 0.5, 0.0, 0.1127], ["Ga", 0.6667, 0.3333, 0.1127], ["Ga", 0.8333, 0.6667, 0.1127], ["Ga", 0.8333, 0.1667, 0.1127], ["N", 0.1667, 0.6667, 0.1266], ["N", 0.3333, 1.0, 0.1266], ["N", 0.1667, 0.1667, 0.1266], ["N", 0.3333, 0.5, 0.1266], ["N", 0.5, 0.8333, 0.1266], ["N", 0.5, 0.3333, 0.1266], ["N", 0.6667, 0.6667, 0.1266], ["N", 0.8333, 1.0, 0.1266], ["N", 0.6667, 0.1667, 0.1266], ["N", 0.8333, 0.5, 0.1266], ["N", 0.0, 0.8333, 0.1266], ["N", 1.0, 0.3333, 0.1266], ["Ga", 0.1667, 0.6667, 0.1691], ["Ga", 0.3333, 1.0, 0.1691], ["Ga", 0.1667, 0.1667, 0.1691], ["Ga", 0.3333, 0.5, 0.1691], ["Ga", 0.5, 0.8333, 0.1691], ["Ga", 0.5, 0.3333, 0.1691], ["Ga", 0.6667, 0.6667, 0.1691], ["Ga", 0.8333, 1.0, 0.1691], ["Ga", 0.6667, 0.1667, 0.1691], ["Ga", 0.8333, 0.5, 0.1691], ["Ga", 0.0, 0.8333, 0.1691], ["Ga", 1.0, 0.3333, 0.1691], ["N", 0.0, 0.5, 0.183], ["N", 0.1667, 0.8333, 0.183], ["N", 0.0, 0.0, 0.183], ["N", 0.1667, 0.3333, 0.183], ["N", 0.3333, 0.6667, 0.183], ["N", 0.3333, 0.1667, 0.183], ["N", 0.5, 0.5, 0.183], ["N", 0.6667, 0.8333, 0.183], ["N", 0.5, 0.0, 0.183], ["N", 0.6667, 0.3333, 0.183], ["N", 0.8333, 0.6667, 0.183], ["N", 0.8333, 0.1667, 0.183], ["Ga", 0.0, 0.5, 0.2254], ["Ga", 0.1667, 0.8333, 0.2254], ["Ga", 0.0, 0.0, 0.2254], ["Ga", 0.1667, 0.3333, 0.2254], ["Ga", 0.3333, 0.6667, 0.2254], ["Ga", 0.3333, 0.1667, 0.2254], ["Ga", 0.5, 0.5, 0.2254], ["Ga", 0.6667, 0.8333, 0.2254], ["Ga", 0.5, 0.0, 0.2254], ["Ga", 0.6667, 0.3333, 0.2254], ["Ga", 0.8333, 0.6667, 0.2254], ["Ga", 0.8333, 0.1667, 0.2254], ["N", 0.1667, 0.6667, 0.2393], ["N", 0.3333, 1.0, 0.2393], ["N", 0.1667, 0.1667, 0.2393], ["N", 0.3333, 0.5, 0.2393], ["N", 0.5, 0.8333, 0.2393], ["N", 0.5, 0.3333, 0.2393], ["N", 0.6667, 0.6667, 0.2393], ["N", 0.8333, 1.0, 0.2393], ["N", 0.6667, 0.1667, 0.2393], ["N", 0.8333, 0.5, 0.2393], ["N", 0.0, 0.8333, 0.2393], ["N", 1.0, 0.3333, 0.2393], ["H", 0.3333, 1.0, 0.2614], ["H", 0.1667, 0.1667, 0.2614], ["H", 0.3333, 0.5, 0.2614], ["H", 0.5, 0.8333, 0.2614], ["H", 0.6667, 0.6667, 0.2614], ["H", 0.6667, 0.1667, 0.2614], ["H", 0.8333, 0.5, 0.2614], ["H", 0.0, 0.8333, 0.2614], ["H", 1.0, 0.3333, 0.2614], ["Hf", 0.8393, 0.2444, 0.7275], ["Hf", 0.2436, 0.7738, 0.7363], ["Al", 0.9732, 0.0925, 0.9154], ["O", 0.1996, 0.8234, 0.9608], ["O", 0.1586, 0.7312, 0.8693], ["Al", 0.0617, 0.8422, 0.7793], ["Hf", 0.0315, 0.4953, 0.7688], ["O", 0.9535, 0.2504, 0.9191], ["Al", 0.5531, 0.004, 0.7257], ["O", 0.813, 0.3994, 0.9063], ["O", 0.0878, 0.9996, 0.8003], ["O", 0.8727, 0.7168, 0.7817], ["O", 0.4899, 0.5881, 0.7544], ["O", 0.1674, 0.0751, 0.6987], ["Hf", 0.5305, 0.51, 0.8759], ["O", 0.202, 0.3367, 0.9588], ["O", 0.2479, 0.5967, 0.7563], ["O", 0.7097, 0.8066, 0.7516], ["O", 0.4633, 0.855, 0.7473], ["O", 0.2521, 0.6681, 0.6999], ["O", 0.4784, 0.987, 0.9638], ["Hf", 0.3393, 0.3063, 0.9343], ["O", 0.1246, 0.4095, 0.8665], ["O", 0.4602, 0.3813, 0.8444], ["O", 0.6801, 0.8648, 0.649], ["O", 0.6409, 0.8143, 0.9621], ["O", 0.3798, 0.2117, 0.6504], ["O", 0.7878, 0.1225, 0.9615], ["O", 0.5162, 0.6811, 0.8641], ["O", 0.879, 0.7064, 0.6504], ["O", 0.3391, 0.4314, 0.7993], ["Hf", 0.8185, 0.0171, 0.6722], ["Hf", 0.1362, 0.4612, 0.6857], ["O", 0.9933, 0.4621, 0.6514], ["Hf", 0.5295, 0.1796, 0.6743], ["O", 0.4598, 0.2703, 0.7056], ["Hf", 0.6848, 0.599, 0.7622], ["Hf", 0.0117, 0.8611, 0.6748], ["O", 0.0999, 0.3492, 0.779], ["Al", 0.6246, 0.2733, 0.8984], ["O", 0.2662, 0.4069, 0.7082], ["Hf", 0.4883, 0.6475, 0.9383], ["O", 0.366, 0.4846, 0.9092], ["O", 0.0701, 0.6908, 0.7598], ["O", 0.0732, 0.772, 0.8163], ["Al", 0.4813, 0.4057, 0.8066], ["O", 0.1354, 0.8108, 0.6995], ["Al", 0.8245, 0.2862, 0.9359], ["O", 0.7058, 0.4848, 0.7336], ["O", 0.8154, 0.6615, 0.9641], ["O", 0.6544, 0.5519, 0.8062], ["Al", 0.5377, 0.7624, 0.7635], ["O", 0.4702, 0.0054, 0.6476], ["O", 0.3132, 0.9163, 0.9141], ["Al", 0.5729, 0.3101, 0.74], ["Al", 0.8365, 0.3058, 0.6626], ["Al", 0.7337, 0.9169, 0.8149], ["O", 0.921, 0.1239, 0.7412], ["Al", 0.8545, 0.9421, 0.7344], ["O", 0.3242, 0.6524, 0.9608], ["Hf", 0.8424, 0.7901, 0.9348], ["O", 0.0239, 0.4388, 0.7224], ["O", 0.2181, 0.2161, 0.7521], ["O", 0.2354, 0.9464, 0.7543], ["O", 0.3775, 0.8715, 0.8368], ["O", 0.9482, 0.2518, 0.6857], ["Al", 0.1796, 0.0524, 0.7371], ["Hf", 0.1464, 0.4052, 0.9067], ["Hf", 0.1746, 0.4258, 0.8232], ["O", 0.4236, 0.9806, 0.7004], ["O", 0.6471, 0.1651, 0.9243], ["Hf", 0.3462, 0.9672, 0.8701], ["O", 0.7269, 0.6421, 0.864], ["Hf", 0.2902, 0.432, 0.7552], ["O", 0.9758, 0.9883, 0.9522], ["O", 0.9544, 0.994, 0.8815], ["O", 0.1641, 0.2153, 0.9099], ["Hf", 0.2875, 0.2634, 0.6841], ["O", 0.9899, 0.0116, 0.6493], ["O", 0.5179, 0.3528, 0.9071], ["O", 0.7744, 0.956, 0.9139], ["O", 0.4828, 0.4835, 0.9608], ["O", 0.6809, 0.3155, 0.6455], ["O", 0.8399, 0.3827, 0.9692], ["O", 0.2988, 0.6759, 0.6472], ["O", 0.8423, 0.0508, 0.7942], ["Hf", 0.0673, 0.0331, 0.8426], ["O", 0.0668, 0.526, 0.8122], ["Hf", 0.0334, 0.1343, 0.7804], ["O", 0.508, 0.3542, 0.7713], ["Al", 0.1814, 0.7035, 0.8317], ["O", 0.8448, 0.3395, 0.7643], ["O", 0.8728, 0.8975, 0.6984], ["Hf", 0.8473, 0.665, 0.8259], ["O", 0.6588, 0.9263, 0.8483], ["O", 0.3348, 0.1443, 0.9587], ["O", 0.6541, 0.686, 0.9125], ["O", 0.459, 0.7994, 0.9192], ["O", 0.8461, 0.8584, 0.8334], ["Al", 0.3325, 0.9898, 0.9482], ["Hf", 0.6287, 0.9813, 0.9363], ["O", 0.0056, 0.9503, 0.7505], ["Hf", 0.7343, 0.8329, 0.874], ["O", 0.1323, 0.5798, 0.918], ["Al", 0.4718, 0.7743, 0.8367], ["O", 0.1717, 0.8754, 0.6458], ["O", 0.6069, 0.168, 0.7405], ["O", 0.9436, 0.7384, 0.9081], ["O", 0.2317, 0.0452, 0.8591], ["O", 0.5239, 0.1396, 0.8743], ["O", 0.2057, 0.3494, 0.6532], ["O", 0.7232, 0.2646, 0.6929], ["O", 0.565, 0.7935, 0.8014], ["O", 0.0934, 0.2082, 0.8263], ["Al", 0.2725, 0.742, 0.9329], ["O", 0.8904, 0.5485, 0.8515], ["Hf", 0.2957, 0.8283, 0.6703], ["Hf", 0.9773, 0.5979, 0.8895], ["O", 0.3032, 0.6299, 0.83], ["O", 0.7984, 0.1512, 0.6431], ["O", 0.7035, 0.0167, 0.7087]]}, "definitions": "The barrier for holes is the channel's valence edge less the insulator's, and that for electrons is the insulator's conduction edge less the channel's. By our own rule, the glass's valence edge passes over one filled level for every 20 anions, which in oxides usually puts it 0.2 to 0.7 eV under the highest, and with nitrogen can put it further. Its conduction edge passes over up to as many empty levels that are spread over fewer than ten atoms.", "run_times": ["r²SCAN and HSE06 on the channel's crystal (4 atoms): 11 s on 16 vCPUs (Intel Xeon).", "melt, quench and vibrations of the glass with PET-MAD, 6 runs (112 atoms): 1,629 to 2,533 s each on 4 vCPUs (AMD EPYC).", "r²SCAN relaxation of the glass in the DFT code, 6 runs (112 atoms): 223 to 724 s each on 16 vCPUs (AMD EPYC, Intel Xeon).", "levels of the glass in the DFT code, once with HSE06 and twice with dielectric-dependent PBE0, 6 runs (112 atoms): 414 to 774 s each on 16 vCPUs (AMD EPYC, Intel Xeon).", "melt and quench of the insulator on the channel with PET-MAD, 10 runs (289 atoms): 720 to 1,611 s each on 16 vCPUs (AMD EPYC, Intel Xeon).", "r²SCAN relaxation of the stack in the DFT code, 10 runs (379 atoms): 372 to 652 s each on 16 vCPUs (AMD EPYC, Intel Xeon)."]}